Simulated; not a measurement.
{"series": "The resistance of grain boundaries in TiN (rock salt): twist on (111)", "what_changes": "the twist angle. A member keeps its usual name, which may be another description of the same boundary.", "about": "These values are gathered from the members' own records, and the series may have further members that aren't given here. A pair of members is compared in the methods that have both. The methods disagree on it if two put it in opposite orders, each by more than any stated margin, and it's otherwise too close to tell if one is within that margin. Signs are counted likewise. A percentage is null where the mean size is within the margin. Agreement between methods doesn't show that they're right.", "quantities": [{"quantity": "the specific resistance at 300 K, in fΩ m²", "methods_and_checks": ["Landauer transmission from plane-wave DFT, in r²SCAN, PBEsol and LAK (the meta-GGA of Lebeda, Aschebrock and Kümmel), across one flat, ordered boundary that r²SCAN relaxed from potentials' proposals. The resistance leaves out the perfect crystals' ballistic one. We found no usable measurement of the resistance of a boundary or fault in such a compound. On elemental metals' clean boundaries this method missed its lab check, as in earlier studies, since real polycrystals resisted up to several times as much."], "members": [{"member": "Σ21 (111) twist boundary, at 21.8°", "note": "In the transmission's longer slab r²SCAN leaves a force of 0.27 eV/Å on a relaxed atom.", "r²SCAN": 0.936, "PBEsol": 0.913, "LAK": 0.947}, {"member": "Σ7 (111) twist boundary, at 38.2°", "note": "In the transmission's longer slab r²SCAN leaves a force of 0.24 eV/Å on a relaxed atom.", "r²SCAN": 0.924, "PBEsol": 0.901, "LAK": 0.937}, {"member": "Σ3 (111)[1-10] symmetric tilt boundary, at 60.0°", "r²SCAN": 0.534, "PBEsol": 0.498, "LAK": 0.552}], "agreement": {"margin": 0.02, "all methods": {"on_each_member's_sign": {"agree": 3, "disagree": 0}, "on_each_pair's_order": {"agree": 2, "disagree": 0, "too_close_to_tell": 1}}, "PBEsol against r²SCAN": {"on_each_member's_sign": {"agree": 3, "disagree": 0}, "on_each_pair's_order": {"agree": 2, "disagree": 0, "too_close_to_tell": 1}, "mean_difference": -0.0273, "mean_absolute_difference_as_percent_of_the_mean_size": 3.4, "mean_absolute_difference_in_changes_between_members_as_percent_of_their_mean_size": 3.2}, "LAK against r²SCAN": {"on_each_member's_sign": {"agree": 3, "disagree": 0}, "on_each_pair's_order": {"agree": 2, "disagree": 0, "too_close_to_tell": 1}, "mean_difference": 0.014, "mean_absolute_difference_as_percent_of_the_mean_size": 1.8, "mean_absolute_difference_in_changes_between_members_as_percent_of_their_mean_size": 1.7}}}]}